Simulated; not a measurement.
{"formula": "Li3Ra2TaN4", "space_group": "C2/c", "property": "refractive index and optical absorption", "method": {"name": "r²SCAN by independent particles, moved to HSE06's gap, without excitons, local fields, phonons or spin–orbit coupling", "program": "dft", "known_error": "In our tests on 54 crystals with direct gaps over 1.2 eV, it missed the refractive index measured below the gap by 3% on average, while Abbe numbers were about a quarter too high, and absorption near the edge was often only half the measured."}, "notes": ["The onsets share the error of HSE06's gap. In our tests on 150 semiconductors to which it gave 1 to 4 eV, HSE06 missed the measured gap by 0.3 eV on average, and was up to about 1 eV too narrow in ionic ones.", "The remaining notes are on the crystal's structure and ground state.", "Nearly all the compounds of Ra from which the hull is built are copies of like elements' compounds, so a missing competing phase is likelier than usual.", "The gap in r²SCAN is typically 20 to 30% too narrow, by our tests."], "caution": "Some of these results are doubtful; see the notes after them.", "structure": {"cell": {"a": 11.425, "b": 5.733, "c": 11.22, "beta": 117.93}, "sites": [["Li", "4e", 0, 0.0927, 0.25], ["Li", "8f", 0.1804, 0.2217, 0.5467], ["Ra", "8f", 0.1519, 0.2708, 0.1105], ["Ta", "4e", 0, 0.6171, 0.25], ["N", "8f", 0.0745, 0.1812, 0.6614], ["N", "8f", 0.1362, 0.4119, 0.3814]], "relaxed_in": "r²SCAN", "starting_structure": "a guess, made by putting other elements into another crystal's structure, with its cell estimated from like compounds, by learned potentials and a fit to DFT's volumes"}, "values": {"refractive_index_at_long_wavelengths": 2.33, "electronic_permittivity": 5.41, "refractive_index_at_589_nm": 2.44, "refractive_index_at_589_nm_by_polarisation": {"at 48° from c": 2.42, "at 20° from a": 2.43, "along b": 2.48}, "birefringence_at_long_wavelengths": 0.055, "birefringence_at_589_nm": 0.062, "abbe_number": 15, "onset_of_direct_absorption_at_1_per_μm_eV": 3.41, "onset_above_band_gap_eV": 0.27, "onset_of_direct_absorption_at_10_per_μm_eV": 3.67, "direct_absorption_at_589_nm_per_μm": 0, "efficiency_of_an_ideal_solar_cell_0.5_μm_thick_by_direct_absorption_percent": 1.7}, "ground_state": {"method": "r²SCAN", "program": "dft", "energy_above_hull_meV_per_atom": 11, "magnetic_order": "none"}, "notes_on_the_results": {"notes": ["Every transition is moved up by 0.46 eV, which makes the least direct gap 3.16 eV, as in HSE06. The band gap in HSE06 is 3.14 eV, and without phonons nothing is absorbed between the two.", "The transition across r²SCAN's least direct gap, at Γ, is forbidden or nearly so: its Kane energy 2|p|²/m is under 0.01 eV. The first transition at that point whose mean Kane energy is 1 eV or more lies 0.98 eV higher.", "Some polarisation reaches 1 per μm at 3.37 eV, and at 3.50 eV all of them do, a spread of 0.13 eV. The first polarisation lies at 25° from a and the last at 51° from c, 88° apart.", "Up to 10 eV, the mean ε₂, smoothed by 0.1 eV, has a peak of 8.1 at 6.2 eV.", "Sunlight (AM1.5G) offers 1.2 mA/cm² above the band gap of 3.14 eV, of which a film 500 nm thick on a mirror, with no reflection at its front, absorbs 0.6. With only the radiative loss of a perfect absorber with that gap, a film's efficiency would be 1.7%.", "Spin–orbit coupling, which is left out, narrows the least direct gap by 0.05 eV, and may move the onsets by as much."]}, "run_times": {"this_property": ["HSE06 single point with band energies (20 atoms, 30 k-points, bands at 6 k-points): 34 s on 32 vCPUs (Intel Xeon).", "r²SCAN single point with independent-particle optics, 2 runs (20 atoms, 64 k-points): 54 s (1 k-point for the optics, 64 empty bands) and 25 min (97 empty bands, k·p interpolation between the k-points) on 4 vCPUs (Intel Xeon).", "Together these used 2.0 vCPU-hours."]}}